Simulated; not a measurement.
{"formula": "Sc8AsTe4Se3", "space_group": "R-3m", "property": "electric field gradients and quadrupole couplings", "method": {"name": "r²SCAN", "program": "dft", "known_error": "In our tests on 74 crystals, 83 quadrupole couplings of various elements lay typically 10% from the measured ones, and within 25% four times in five, though small ones can be far off."}, "notes": ["The gradients are for atoms at rest. Vzz is the tensor's principal value of largest size. A coupling is the size of eQVzz/h, for the isotope's tabulated quadrupole moment Q (Stone, IAEA, INDC(NDS)-0833, 2021). A site's number counts its element's sites in the structure's order.", "Spin–orbit coupling is left out, which can move the gradients at and beside Te. In our tests it moved some heavy elements' by next to nothing, and Bi's in Bi₂Se₃ by over half."], "structure": {"cell": {"a": 7.979, "c": 19.931}, "sites": [["Sc", "6c", 0, 0, 0.2628], ["Sc", "18h", 0.1634, 0.8366, 0.0703], ["As", "3a", 0, 0, 0], ["Te", "3b", 0, 0, 0.5], ["Te", "9d", 0.5, 0, 0.5], ["Se", "9e", 0.5, 0, 0]], "relaxed_in": "r²SCAN", "starting_structure": "a calculated one from the Alexandria database"}, "values": {"sites": {"Sc1": {"Vzz_1e21_V_per_m2": 0.09, "asymmetry": 0.0, "isotope": "45Sc", "quadrupole_coupling_size_MHz": 0.483, "highest_NQR_line_MHz": 0.104}, "Sc2": {"Vzz_1e21_V_per_m2": -1.16, "asymmetry": 0.08, "isotope": "45Sc", "quadrupole_coupling_size_MHz": 6.19, "highest_NQR_line_MHz": 1.32}, "As": {"Vzz_1e21_V_per_m2": -0.32, "asymmetry": 0.0, "Vzz_axis": "along c", "isotope": "75As", "quadrupole_coupling_size_MHz": 2.44, "highest_NQR_line_MHz": 1.22}, "Te1": {"Vzz_1e21_V_per_m2": 5.63, "asymmetry": 0.0}, "Te2": {"Vzz_1e21_V_per_m2": 5.3, "asymmetry": 0.13}, "Se": {"Vzz_1e21_V_per_m2": -2.0, "asymmetry": 0.33}}}, "ground_state": {"method": "r²SCAN", "program": "dft", "energy_above_hull_meV_per_atom": 47, "magnetic_order": "none"}, "notes_on_the_results": {"notes": ["By Löwdin's projections, As's p orbital along the axis of Vzz holds 1.40 electrons, and the two across it 1.39 each on average. These counts move charge from anions to cations, so they compare only between sites with like neighbours, and to about 0.03 electron. In our tests an imbalance of under 0.2 electron followed the gradient poorly.", "At Sc1, Sc2, Te1, Te2 and Se, a coarser mesh of k-points may change the gradient by up to a quarter, or by 0.04 × 10²¹ V/m² where it is small."]}, "run_times": {"this_property": ["r²SCAN single point with electric field gradients, 2 runs (16 atoms): 12 s (320 k-points) and 18 s (8×8×8 k-mesh) on 16 vCPUs (AMD EPYC).", "r²SCAN single point (16 atoms, 700 k-points): 34 s on 16 vCPUs (AMD EPYC).", "Together these used 17 vCPU-minutes."]}}